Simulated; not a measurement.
{"formula": "Ag2CuO2", "space_group": "Immm", "property": "orbital make-up of the electronic states", "method": {"name": "r²SCAN+U (U = 3 eV on Cu), with Löwdin's projections of the states", "program": "our DFT code", "known_error": "In our tests on eleven compounds of Cr to Ni, VASP's U, which acts on other orbitals than our DFT code's, gave the d states 1 to 9 points more of the valence edge, in one made the lowest empty state another band's, and moved the d states' centre up by up to 0.4 eV and the anion's p down by up to 0.6 in the five where those were compared, while another choice of orbitals often changes a share by 10 to 60% of itself."}, "notes": ["Our DFT code projects the states on free atoms' orbitals, made orthogonal by Löwdin's method, and our own script averages over energy, so counts and shares are approximate.", "A shell's centre is the mean energy of the middle 80% of its filled states, over all its element's atoms, and its marks are the means around their 10% and 90% points. Its count includes its share of the bonds, so a formally empty shell has one too.", "What a shell has below the lowest energy that is counted, as in the 2s bands of N, O and F, is left out, so its count can be short.", "Energies are from the Fermi level, and states are counted down to −12 eV. A shell may have gaps between its marks, so its centre is a mean and needn't be a level. Weight in a distant band can pull a mark far out, and the centre too.", "The U lowers the filled states of the shell that it acts on and raises the empty ones, so these figures depend on its size.", "Densities of states are of both spins, and are converged to about 5%, except beside narrow peaks and in dips. Those at the Fermi level are averaged over about 0.1 eV, so beside a steep edge they take in its tail.", "The rest of the states lies in shells that aren't named, such as most elements' outer s, or in no orbital, as between the atoms. Most metals' empty p shells aren't projected on, so their neighbours' counts and shares take in part of that weight.", "The remaining notes are on the crystal's structure and ground state.", "r²SCAN+U can choose the wrong magnetic order, or give one to a crystal that really has none."], "caution": "The crystal's structure or ground state is in some doubt; see the notes after the results.", "values": {"filled_shells": {"Ag 4d": {"electrons_per_atom": 9.8, "centre_eV": -3.37, "lower_mark_eV": -5.1, "upper_mark_eV": -1.8}, "Cu 3d": {"electrons_per_atom": 9.3, "centre_eV": -4.34, "lower_mark_eV": -6.4, "upper_mark_eV": -2.4}, "O 2p": {"electrons_per_atom": 5.1, "centre_eV": -3.79, "lower_mark_eV": -6.4, "upper_mark_eV": -1.0}}, "states_at_the_fermi_level_per_eV_per_atom": 0.13, "mean_states_per_eV_per_atom_in_ranges_from_the_fermi_level": {"−1.5 to 0 eV": 0.45, "−0.3 to 0 eV": 0.34, "0 to 0.3 eV": 0.047, "0 to 1.5 eV": 0.16}, "shares_at_the_fermi_level_percent": {"O 2p": 43, "Ag 4d": 38, "Cu 3d": 6, "the rest": 14}, "states_at_the_fermi_level_per_eV_per_atom_of_its_element": {"Ag 4d": 0.12, "Cu 3d": 0.037, "O 2p": 0.14}}, "structure": {"cell": {"a": 2.919, "b": 4.425, "c": 10.011}, "sites": [["Ag", "4i", 0, 0, 0.3518], ["Cu", "2a", 0, 0, 0], ["O", "4j", 0.5, 0, 0.1315]], "relaxed_in": "r²SCAN+U (U = 3 eV on Cu)", "starting_structure": "a calculated one from the Materials Project"}, "ground_state": {"method": "r²SCAN+U", "program": "our DFT code", "energy_above_hull_meV_per_atom": 49, "magnetic_order": "antiferromagnetic"}, "notes_on_the_results": {"notes": ["Within 1.5 eV of the Fermi level the density of states, per eV and atom and averaged over about 0.1 eV, is highest (0.83) at the lower end of that range. Within 1.5 eV of the Fermi level it is lowest (0.033) at +0.20 eV.", "The remaining notes are on the crystal's structure and ground state.", "The electrons with a U may settle in several states, and this is the lowest that a search found in this cell.", "The crystal comes out as a metal with its U, which suits insulators: a U favours moments, and an order of charges or orbitals that would open a gap can be missed."]}, "run_times": {"this_property": ["Our DFT code, r²SCAN+U single point with density of states (20 atoms, 210 k-points, 1,430-point k-mesh for the density of states, spin-polarised): 8.0 min on 16 vCPUs (Intel Xeon)."]}}